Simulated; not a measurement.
{"material": "amorphous Al₀.₇Si₀.₃O₁.₆₅ on monolayer WS₂", "family": "amorphous insulators on monolayer channels", "design": {"channel": "WS2", "host": "Al", "guest": "Si", "share": 0.3, "nitrogen": 0}, "what": "one periodic stack of amorphous Al₀.₇Si₀.₃O₁.₆₅ and monolayer WS₂, with two interfaces", "formula": "Al36W12H8O88S24Si15", "method": "A stack is periodic, with one perfect trigonal prismatic sheet of 12 formula units between the two faces of a film of the insulator. The film was melted and quenched alone by the learned potential PET-MAD, with every mass set to 25 u, and four hydrogens on each face, which extra anions balance (two H₂O in an oxide). Restraints kept it within 21 Å, the anions apart, and each hydrogen on an anion near its face. That potential, with D3's dispersion, laid the sheet on the film and set the stack's height. Then r²SCAN+rVV10 relaxed its atoms for up to about eight steps at Γ, and r²SCAN at one other k-point lined up the sheet and the film's middle by the potentials at their atoms. The insulator's edges are medians over 6 cells of the glass alone, which PET-MAD quenched and r²SCAN relaxed. They are from PBE0 with 1/ε∞ of exact exchange, in one snapshot of PET-MAD's zero-point and 300 K vibrations. The sheet is cut from the 2H crystal, as r²SCAN+rVV10 relaxes that. Its edges are the free sheet's in HSE06, each moved as spin–orbit coupling moves r²SCAN's. The code is our DFT code, but for the crystal, the spin–orbit shifts and the glass's ε∞, which are VASP's.", "check_against_measurements": {"summary": "This method failed its check, against 20 barriers for holes by photoemission on MoS₂ and WS₂ of one or more layers. A change of insulator was 1.31 eV off (root mean square), where 0.5 was allowed and predicting no change gives 1.28. The values were 1.0 eV off, and the worst, one each of TiO₂ and ZnO, 2.5 eV. Three changes of channel on silica were 0.95 eV off, against 0.57. Six conduction edges by internal photoemission were from 0.4 eV too low to 1.4 eV too high. These figures are from before hydrogen was tethered to the anions in the melt. The channel's gap, which the barrier for electrons subtracts, is unchecked, as are the density, the permittivity and the bonds.", "properties": {}}, "caveats": ["The barriers rest on the dipoles of the film's faces, which the potential and the assumed amount of hydrogen set, and the standard errors leave that out. The potential feels no long-range field, and nothing keeps a film unpolarised. So a stack's barriers are for the film's middle, between faces whose own can differ by 2 eV. An insulator that is grown on a sheet may meet it quite differently, and its screening of the sheet's gap isn't included.", "A stack has a gap if r²SCAN gives it over 0.3 eV at its one k-point. The others are averaged in, and the mean is unsound if they are the majority.", "By our own rule, a cell is partly crystallised if its cations' strongest Bragg peak is over half a perfect crystal's. Glassy ones have 0.15 to 0.4 of it, and some lie between.", "The hybrid's gaps of these glasses can miss those of real films by about 2 eV either way. Silica's is 9.9 eV against a measured 8.9 (Afanas'ev and Stesmans, 2000).", "The quick quench leaves defects in some films, such as molecules of water, or silicon with under four anions."], "against_photoemission": "This very pair wasn't compared. In the check's Al₂O₃ on monolayer WS₂, the barrier for holes is 0.32 eV above one group's measured value. This design may miss by another amount.", "this_stack": {"electron_barrier_ev": 2.41, "hole_barrier_ev": 3.367, "r2scan_gap_at_one_k_point_ev": 2.471}, "mean_of_all_stacks": {"electron_barrier_ev": 1.896, "hole_barrier_ev": 3.88, "percent_with_a_gap": 100.0}, "partly_crystallised": false, "strongest_bragg_peak_of_the_cations": 0.191, "closest_pair_across_without_hydrogen": {"atoms": "S–O", "angstrom": 2.95}, "hydrogens_on_no_anion": 0, "oxygens_with_two_or_more_hydrogens": 0, "silicons_with_under_four_anions": 0, "quench_ps": 13.8, "structure_from_learned_potential": {"lattice_angstrom": [[10.97, 0.0, 0.0], [-5.485, 9.5, 0.0], [0.0, 0.0, 27.082]], "sites_fractional": [["W", 0.1537, 0.6571, 0.0609], ["S", 0.8205, 0.3235, 0.0034], ["S", 0.82, 0.3241, 0.1186], ["W", 0.3208, 0.9902, 0.061], ["S", 0.9869, 0.6566, 0.003], ["S", 0.9865, 0.6578, 0.1183], ["W", 0.1541, 0.1573, 0.0609], ["S", 0.8213, 0.8243, 0.0027], ["S", 0.8176, 0.8209, 0.1156], ["W", 0.32, 0.4903, 0.0609], ["S", 0.9881, 0.158, 0.0032], ["S", 0.9868, 0.1562, 0.1185], ["W", 0.4867, 0.8235, 0.0605], ["S", 0.1533, 0.4902, 0.0034], ["S", 0.1539, 0.491, 0.1189], ["W", 0.4877, 0.3241, 0.061], ["S", 0.155, 0.9913, 0.0032], ["S", 0.1538, 0.9902, 0.1183], ["W", 0.6517, 0.6549, 0.0594], ["S", 0.321, 0.3236, 0.0035], ["S", 0.3208, 0.3239, 0.1187], ["W", 0.8203, 0.9911, 0.06], ["S", 0.4852, 0.6563, 0.0027], ["S", 0.4881, 0.6573, 0.1179], ["W", 0.6541, 0.1569, 0.0609], ["S", 0.32, 0.824, 0.0031], ["S", 0.3206, 0.824, 0.1185], ["W", 0.8202, 0.4903, 0.0608], ["S", 0.4875, 0.1571, 0.0035], ["S", 0.4875, 0.1574, 0.1185], ["W", 0.9882, 0.8237, 0.0602], ["S", 0.6536, 0.4887, 0.0027], ["S", 0.6539, 0.492, 0.1179], ["W", 0.9871, 0.324, 0.0612], ["S", 0.6538, 0.9906, 0.0027], ["S", 0.654, 0.9899, 0.1181], ["Al", 0.0956, 0.7151, 0.7373], ["O", 0.1169, 0.0898, 0.8175], ["O", 0.3879, 0.9947, 0.2288], ["O", 0.9046, 0.802, 0.8423], ["O", 0.6872, 0.0283, 0.7499], ["O", 0.9215, 0.1481, 0.2536], ["O", 0.8514, 0.332, 0.2974], ["Al", 0.6511, 0.7157, 0.4106], ["O", 0.3418, 0.9476, 0.6334], ["O", 0.7119, 0.7926, 0.7031], ["Al", 0.4538, 0.9948, 0.4813], ["O", 0.2722, 0.775, 0.744], ["Al", 0.3224, 0.4024, 0.2673], ["O", 0.9532, 0.2118, 0.503], ["Si", 0.8984, 0.2153, 0.3028], ["Si", 0.3417, 0.7519, 0.7923], ["O", 0.7178, 0.3047, 0.7543], ["O", 0.3322, 0.5793, 0.5409], ["O", 0.2475, 0.5142, 0.2692], ["O", 0.2464, 0.7669, 0.2854], ["O", 0.0715, 0.8195, 0.3834], ["O", 0.7129, 0.6259, 0.6215], ["Al", 0.4576, 0.2792, 0.5426], ["O", 0.5014, 0.9538, 0.3112], ["Al", 0.1199, 0.4729, 0.7793], ["O", 0.9829, 0.9212, 0.2954], ["O", 0.7432, 0.9719, 0.5846], ["Al", 0.6791, 0.2769, 0.4449], ["O", 0.4833, 0.6323, 0.4422], ["O", 0.7607, 0.3362, 0.5007], ["O", 0.4789, 0.7271, 0.7743], ["Al", 0.2323, 0.0583, 0.5018], ["O", 0.2685, 0.2052, 0.5475], ["O", 0.0182, 0.6035, 0.6841], ["Al", 0.7644, 0.115, 0.4028], ["Al", 0.4626, 0.6932, 0.502], ["O", 0.6317, 0.1814, 0.6649], ["O", 0.0705, 0.5515, 0.353], ["O", 0.2088, 0.204, 0.2606], ["O", 0.4805, 0.454, 0.2376], ["Si", 0.8495, 0.6084, 0.6429], ["O", 0.708, 0.8904, 0.84], ["O", 0.1573, 0.1106, 0.3625], ["O", 0.0413, 0.2921, 0.7915], ["O", 0.1966, 0.4868, 0.7164], ["O", 0.3665, 0.6228, 0.3582], ["Al", 0.9156, 0.6772, 0.4138], ["O", 0.2797, 0.3196, 0.647], ["Al", 0.8984, 0.324, 0.5273], ["O", 0.2881, 0.0214, 0.3136], ["Al", 0.6029, 0.9169, 0.8018], ["Al", 0.4547, 0.1179, 0.6497], ["Al", 0.7439, 0.1838, 0.7119], ["O", 0.619, 0.7348, 0.5395], ["O", 0.0418, 0.6674, 0.4509], ["O", 0.2913, 0.7863, 0.3906], ["Al", 0.3275, 0.4939, 0.6715], ["O", 0.772, 0.0852, 0.3374], ["Si", 0.4885, 0.5792, 0.7763], ["O", 0.373, 0.1656, 0.6938], ["Al", 0.7011, 0.2969, 0.6114], ["Si", 0.3064, 0.8896, 0.5782], ["Al", 0.6335, 0.9136, 0.3212], ["Si", 0.6276, 0.4648, 0.2545], ["O", 0.5307, 0.4559, 0.5405], ["O", 0.6161, 0.8502, 0.3849], ["O", 0.4303, 0.1572, 0.4945], ["Si", 0.6415, 0.4497, 0.3661], ["O", 0.2198, 0.7216, 0.5786], ["Si", 0.8463, 0.1197, 0.6109], ["Al", 0.8167, 0.8, 0.2629], ["O", 0.7976, 0.9445, 0.4886], ["O", 0.0101, 0.1954, 0.5995], ["O", 0.9995, 0.5417, 0.7714], ["Al", 0.7874, 0.962, 0.7172], ["Si", 0.0706, 0.1679, 0.7779], ["O", 0.2347, 0.6076, 0.8197], ["O", 0.5221, 0.2371, 0.5966], ["Si", 0.9513, 0.0828, 0.4756], ["Al", 0.0983, 0.2248, 0.3873], ["O", 0.8172, 0.5348, 0.3706], ["Al", 0.8581, 0.4686, 0.7279], ["O", 0.926, 0.1099, 0.4166], ["O", 0.0381, 0.2747, 0.3361], ["O", 0.9794, 0.7618, 0.6342], ["O", 0.8274, 0.4711, 0.6135], ["O", 0.8091, 0.7419, 0.4281], ["Al", 0.431, 0.7572, 0.4073], ["O", 0.0455, 0.8327, 0.7519], ["Al", 0.1072, 0.9428, 0.3395], ["O", 0.3491, 0.4487, 0.8018], ["Al", 0.0045, 0.9199, 0.7931], ["Si", 0.3612, 0.9307, 0.2846], ["O", 0.9283, 0.0145, 0.7588], ["Si", 0.1764, 0.7964, 0.4245], ["O", 0.818, 0.0895, 0.6703], ["Al", 0.7174, 0.7412, 0.8503], ["O", 0.6838, 0.6669, 0.9084], ["O", 0.138, 0.0656, 0.6371], ["Si", 0.1968, 0.567, 0.5692], ["O", 0.4742, 0.5232, 0.7192], ["O", 0.7595, 0.6238, 0.2557], ["Si", 0.2385, 0.1771, 0.6821], ["Al", 0.05, 0.9057, 0.5988], ["O", 0.7698, 0.555, 0.6988], ["O", 0.4451, 0.8234, 0.4691], ["Al", 0.5686, 0.5855, 0.5815], ["O", 0.0836, 0.0584, 0.476], ["Si", 0.7733, 0.8821, 0.5444], ["O", 0.803, 0.2294, 0.5856], ["O", 0.2642, 0.9337, 0.4597], ["O", 0.8182, 0.2984, 0.4013], ["O", 0.4425, 0.897, 0.8209], ["O", 0.6593, 0.3606, 0.2202], ["O", 0.9146, 0.887, 0.5608], ["Al", 0.0674, 0.4764, 0.6733], ["Al", 0.0268, 0.0725, 0.2533], ["Al", 0.1736, 0.2172, 0.5958], ["O", 0.4801, 0.5958, 0.6347], ["O", 0.1658, 0.2037, 0.7279], ["O", 0.6314, 0.617, 0.8032], ["Al", 0.6285, 0.628, 0.6795], ["O", 0.6856, 0.8271, 0.2829], ["O", 0.6055, 0.3903, 0.3101], ["O", 0.9251, 0.9238, 0.2128], ["O", 0.2388, 0.3589, 0.4167], ["O", 0.6131, 0.0884, 0.4408], ["Al", 0.3818, 0.4812, 0.3842], ["Al", 0.229, 0.631, 0.3251], ["O", 0.0499, 0.4723, 0.5439], ["O", 0.9015, 0.3447, 0.6958], ["Al", 0.2919, 0.1905, 0.3179], ["O", 0.1896, 0.9358, 0.5562], ["O", 0.1901, 0.5008, 0.6257], ["O", 0.3553, 0.3691, 0.3288], ["O", 0.4438, 0.9569, 0.5447], ["O", 0.5791, 0.5565, 0.3741], ["Al", 0.9007, 0.4272, 0.3538], ["O", 0.5833, 0.3328, 0.4082], ["H", 0.4686, 0.0858, 0.2222], ["H", 0.2395, 0.5563, 0.239], ["H", 0.729, 0.3436, 0.2359], ["H", 0.882, 0.9305, 0.1826], ["H", 0.6257, 0.2875, 0.7631], ["H", 0.3317, 0.4634, 0.8354], ["H", 0.6124, 0.6696, 0.928], ["H", 0.9536, 0.8207, 0.8733]]}, "structure_after_r2scan": {"lattice_angstrom": [[10.97, 0.0, 0.0], [-5.485, 9.5, 0.0], [0.0, 0.0, 27.082]], "sites_fractional": [["W", 0.1306, 0.6492, 0.0592], ["S", 0.7974, 0.3158, 0.0013], ["S", 0.7975, 0.3161, 0.1172], ["W", 0.2977, 0.9825, 0.0592], ["S", 0.9639, 0.6488, 0.0011], ["S", 0.9637, 0.6493, 0.1172], ["W", 0.1307, 0.149, 0.059], ["S", 0.7982, 0.8167, 0.001], ["S", 0.7944, 0.8131, 0.1152], ["W", 0.2967, 0.4821, 0.0591], ["S", 0.9643, 0.1497, 0.001], ["S", 0.9642, 0.149, 0.117], ["W", 0.4638, 0.816, 0.059], ["S", 0.1301, 0.4823, 0.0013], ["S", 0.1308, 0.4826, 0.1173], ["W", 0.4643, 0.3159, 0.0593], ["S", 0.1312, 0.9826, 0.001], ["S", 0.1312, 0.9824, 0.117], ["W", 0.6291, 0.6475, 0.0581], ["S", 0.2975, 0.3157, 0.0012], ["S", 0.297, 0.3157, 0.1172], ["W", 0.797, 0.9831, 0.0587], ["S", 0.4622, 0.6489, 0.0009], ["S", 0.464, 0.6488, 0.1167], ["W", 0.6307, 0.1493, 0.0593], ["S", 0.297, 0.8158, 0.0011], ["S", 0.2975, 0.8157, 0.1172], ["W", 0.7969, 0.4824, 0.0592], ["S", 0.4643, 0.1493, 0.0013], ["S", 0.4641, 0.1494, 0.1172], ["W", 0.9646, 0.8158, 0.0589], ["S", 0.6302, 0.4808, 0.0008], ["S", 0.6304, 0.4833, 0.1168], ["W", 0.9639, 0.3159, 0.0593], ["S", 0.6304, 0.9829, 0.001], ["S", 0.6305, 0.9823, 0.1171], ["Al", 0.1038, 0.7169, 0.7395], ["O", 0.1225, 0.0892, 0.8189], ["O", 0.3982, 0.9976, 0.2291], ["O", 0.9118, 0.8046, 0.8457], ["O", 0.6946, 0.0315, 0.7505], ["O", 0.9258, 0.1497, 0.2541], ["O", 0.8557, 0.3333, 0.2981], ["Al", 0.6548, 0.7168, 0.4105], ["O", 0.3481, 0.9502, 0.6339], ["O", 0.7172, 0.7966, 0.7018], ["Al", 0.4596, 0.9977, 0.4815], ["O", 0.2803, 0.7771, 0.7466], ["Al", 0.3254, 0.4037, 0.2669], ["O", 0.9587, 0.2153, 0.5027], ["Si", 0.9035, 0.2172, 0.3033], ["Si", 0.3499, 0.7511, 0.7942], ["O", 0.7268, 0.3093, 0.7543], ["O", 0.3401, 0.5833, 0.5417], ["O", 0.2518, 0.5169, 0.2688], ["O", 0.252, 0.7701, 0.2854], ["O", 0.0762, 0.8228, 0.3836], ["O", 0.7157, 0.6286, 0.6207], ["Al", 0.4639, 0.2819, 0.5428], ["O", 0.5063, 0.9557, 0.3125], ["Al", 0.1258, 0.4734, 0.7804], ["O", 0.988, 0.9218, 0.2947], ["O", 0.7478, 0.9739, 0.5854], ["Al", 0.6858, 0.2801, 0.4457], ["O", 0.4871, 0.6342, 0.4421], ["O", 0.7661, 0.3381, 0.5018], ["O", 0.4871, 0.7276, 0.7755], ["Al", 0.2382, 0.0603, 0.5024], ["O", 0.2751, 0.2063, 0.5484], ["O", 0.0296, 0.6081, 0.6861], ["Al", 0.771, 0.1189, 0.4032], ["Al", 0.4685, 0.6965, 0.5018], ["O", 0.6387, 0.1824, 0.6648], ["O", 0.0753, 0.5547, 0.352], ["O", 0.2119, 0.2052, 0.2603], ["O", 0.484, 0.4533, 0.2381], ["Si", 0.85, 0.6098, 0.6416], ["O", 0.719, 0.8938, 0.8396], ["O", 0.1617, 0.1119, 0.362], ["O", 0.0504, 0.2933, 0.7928], ["O", 0.2038, 0.488, 0.7176], ["O", 0.3697, 0.6242, 0.3582], ["Al", 0.9204, 0.6801, 0.4142], ["O", 0.2851, 0.3206, 0.6481], ["Al", 0.9053, 0.3272, 0.5278], ["O", 0.2936, 0.0241, 0.3131], ["Al", 0.6114, 0.9196, 0.8026], ["Al", 0.4619, 0.1206, 0.6499], ["Al", 0.7513, 0.1876, 0.7124], ["O", 0.6244, 0.7381, 0.5396], ["O", 0.047, 0.6704, 0.4509], ["O", 0.2962, 0.7897, 0.3906], ["Al", 0.3332, 0.4951, 0.6724], ["O", 0.7773, 0.0874, 0.3381], ["Si", 0.5006, 0.5815, 0.7766], ["O", 0.3817, 0.1691, 0.6944], ["Al", 0.7079, 0.2982, 0.6115], ["Si", 0.3124, 0.8917, 0.5787], ["Al", 0.6391, 0.916, 0.3216], ["Si", 0.631, 0.4648, 0.2551], ["O", 0.5342, 0.4582, 0.5405], ["O", 0.6203, 0.851, 0.3849], ["O", 0.4363, 0.1594, 0.4949], ["Si", 0.6464, 0.4513, 0.3665], ["O", 0.226, 0.7236, 0.5797], ["Si", 0.8536, 0.1218, 0.6115], ["Al", 0.8206, 0.8003, 0.2627], ["O", 0.8042, 0.9479, 0.4894], ["O", 0.0161, 0.1929, 0.5988], ["O", 0.0062, 0.5426, 0.7728], ["Al", 0.7943, 0.9649, 0.7177], ["Si", 0.0775, 0.1677, 0.7789], ["O", 0.2428, 0.6058, 0.821], ["O", 0.5291, 0.2397, 0.5967], ["Si", 0.9576, 0.086, 0.4759], ["Al", 0.1037, 0.2262, 0.3873], ["O", 0.8221, 0.5377, 0.3708], ["Al", 0.8667, 0.4738, 0.7277], ["O", 0.932, 0.1124, 0.417], ["O", 0.0433, 0.2768, 0.3366], ["O", 0.9842, 0.7608, 0.6339], ["O", 0.832, 0.473, 0.6133], ["O", 0.8124, 0.7431, 0.4284], ["Al", 0.4348, 0.7592, 0.4071], ["O", 0.0497, 0.8314, 0.754], ["Al", 0.1126, 0.9445, 0.3389], ["O", 0.3672, 0.4501, 0.8038], ["Al", 0.0087, 0.9192, 0.7951], ["Si", 0.3678, 0.9336, 0.2848], ["O", 0.9355, 0.0154, 0.7591], ["Si", 0.1816, 0.7997, 0.4245], ["O", 0.8271, 0.0936, 0.671], ["Al", 0.7231, 0.7416, 0.85], ["O", 0.6586, 0.6532, 0.9047], ["O", 0.1448, 0.0662, 0.6381], ["Si", 0.2038, 0.5694, 0.57], ["O", 0.4809, 0.5252, 0.7193], ["O", 0.7628, 0.6237, 0.2568], ["Si", 0.2456, 0.1782, 0.6831], ["Al", 0.0555, 0.9063, 0.5993], ["O", 0.7753, 0.557, 0.6979], ["O", 0.4494, 0.8256, 0.469], ["Al", 0.5699, 0.5881, 0.5811], ["O", 0.0901, 0.0615, 0.4764], ["Si", 0.7791, 0.8847, 0.5451], ["O", 0.8122, 0.233, 0.5862], ["O", 0.2697, 0.9368, 0.4599], ["O", 0.8248, 0.3023, 0.4019], ["O", 0.4508, 0.8957, 0.8233], ["O", 0.6625, 0.3605, 0.2209], ["O", 0.9198, 0.8887, 0.5617], ["Al", 0.076, 0.4805, 0.6745], ["Al", 0.0297, 0.0727, 0.2528], ["Al", 0.1806, 0.218, 0.5968], ["O", 0.4838, 0.5978, 0.635], ["O", 0.1743, 0.2051, 0.7293], ["O", 0.6495, 0.625, 0.7999], ["Al", 0.6329, 0.6311, 0.6791], ["O", 0.6917, 0.8299, 0.2834], ["O", 0.6088, 0.39, 0.3109], ["O", 0.925, 0.9244, 0.2123], ["O", 0.2439, 0.3598, 0.4171], ["O", 0.6194, 0.0915, 0.4411], ["Al", 0.3852, 0.4825, 0.3841], ["Al", 0.2337, 0.6324, 0.3242], ["O", 0.058, 0.4749, 0.5439], ["O", 0.9089, 0.3483, 0.6958], ["Al", 0.2959, 0.1927, 0.3173], ["O", 0.1948, 0.9366, 0.5566], ["O", 0.196, 0.5021, 0.6264], ["O", 0.3575, 0.371, 0.3285], ["O", 0.4491, 0.9587, 0.5448], ["O", 0.5826, 0.5571, 0.3742], ["Al", 0.9061, 0.4304, 0.354], ["O", 0.5899, 0.3358, 0.4091], ["H", 0.4754, 0.0913, 0.2231], ["H", 0.2371, 0.5534, 0.2383], ["H", 0.7334, 0.3443, 0.236], ["H", 0.8782, 0.9315, 0.1831], ["H", 0.6379, 0.2925, 0.767], ["H", 0.3542, 0.4608, 0.8384], ["H", 0.6041, 0.68, 0.9249], ["H", 0.9591, 0.8324, 0.8771]]}, "definitions": "The barrier for holes is the channel's valence edge less the insulator's, and that for electrons is the insulator's conduction edge less the channel's. By our own rule, the glass's valence edge passes over one filled level for every 20 anions, which in oxides usually puts it 0.2 to 0.7 eV under the highest, and with nitrogen can put it further. Its conduction edge passes over up to as many empty levels that are spread over fewer than ten atoms.", "run_times": ["r²SCAN and HSE06 on the channel in our DFT code, 2 runs (3 to 12 atoms): 22 to 28 s each on 16 vCPUs (AMD EPYC, Intel Xeon).", "melt, quench and vibrations of the glass with PET-MAD, 6 runs (122 atoms): 1,939 to 2,261 s each on 4 vCPUs (AMD EPYC, Intel Xeon).", "r²SCAN relaxation of the glass in our DFT code, 6 runs (122 atoms): 97 to 336 s each on 16 vCPUs (AMD EPYC, Intel Xeon).", "levels of the glass in our DFT code, once with HSE06 and twice with dielectric-dependent PBE0, 6 runs (122 atoms): 254 to 381 s each on 16 vCPUs (Intel Xeon).", "melt and quench of the film with PET-MAD, 16 runs (147 atoms): 2,359 to 2,968 s each on 4 vCPUs (AMD EPYC).", "relaxation of the sheet on the film with PET-MAD and D3, 16 runs (183 atoms): 228 to 1,044 s each on 4 vCPUs (AMD EPYC, Intel Xeon).", "r²SCAN+rVV10 relaxation of the stack in our DFT code, 16 runs (183 atoms): 60 to 140 s each on 16 vCPUs (AMD EPYC, Intel Xeon)."]}